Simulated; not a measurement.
{"formula": "Mg3Si2O5(OH)4", "space_group": "P31m", "property": "Seebeck coefficient against doping and temperature", "of": {"carriers": "holes"}, "method": {"name": "Boltzmann equation at a constant relaxation time, on HSE06's bands with spin–orbit coupling, as our own script fitted them to its levels and r²SCAN's", "program": "The DFT code and BoltzTraP2 26.3.1", "known_error": "In our only tests with gaps over 1 eV in r²SCAN, on three oxides and TiCoSb, whose gaps reach 2.2 eV, it fell short of all 14 measured coefficients, typically by a third."}, "notes": ["BoltzTraP2 interpolated the bands from 76 k-points that symmetry leaves distinct, and misses further points near the edges by about 1 meV.", "Each mass is that of one parabolic band with as many holes and the same conductivity or Seebeck coefficient.", "While one sign of carrier conducts, the coefficient depends on how the relaxation time changes with energy, and not on its length. The second set of values has scattering in proportion to the density of states, which in doped crystals missed measurements by more, nearly always falling short, and sometimes had the wrong sign.", "Doping only moves the Fermi level in the static crystal's bands, which is crude at 10²¹ per cm³. Phonon drag and polarons are left out, and whether the crystal can be so doped or so heated isn't calculated.", "The remaining notes are on the crystal's structure and ground state.", "The gap in r²SCAN+rVV10 is typically 20 to 30% too narrow, by our tests."], "caution": "Some of these results are doubtful; see the notes after them.", "structure": {"cell": {"a": 5.302, "c": 7.216}, "sites": [["Mg", "3c", 0.3316, 0, 0], ["H", "1a", 0, 0, 0.2891], ["H", "3c", 0.6527, 0, 0.7329], ["Si", "2b", "1/3", "2/3", 0.3837], ["O", "1a", 0, 0, 0.1562], ["O", "2b", "1/3", "2/3", 0.1629], ["O", "3c", 0.5076, 0, 0.4675], ["O", "3c", 0.6656, 0, 0.8657]], "relaxed_in": "r²SCAN+rVV10", "starting_structure": "a measured one from the Crystallography Open Database"}, "values": {"net_doping_per_cm3": [1e+18, 1e+19, 1e+20, 1e+21], "seebeck_coefficient_microvolt_per_K": {"300 K": [749, 551, 354, 162], "600 K": [813, 615, 416, 218], "900 K": [842, 644, 445, 246]}, "seebeck_coefficient_with_scattering_by_density_of_states_microvolt_per_K": {"300 K": [714, 516, 322, 150], "600 K": [799, 601, 403, 208], "900 K": [829, 631, 432, 234]}, "seebeck_coefficient_by_axis_microvolt_per_K": {"a": {"300 K": [749, 551, 354, 162], "600 K": [813, 614, 416, 218], "900 K": [842, 644, 445, 246]}, "c": {"300 K": [712, 514, 322, 167], "600 K": [849, 651, 454, 268], "900 K": [906, 708, 511, 314]}}, "conductivity_over_relaxation_time_1e18_per_ohm_m_s": {"300 K": [0.0062, 0.062, 0.62, 6.3], "600 K": [0.0064, 0.064, 0.64, 6.4], "900 K": [0.0062, 0.062, 0.62, 6.2]}, "conductivity_over_relaxation_time_by_axis_1e18_per_ohm_m_s": {"a": {"300 K": [0.0093, 0.093, 0.93, 9.5], "600 K": [0.0096, 0.096, 0.96, 9.6], "900 K": [0.0093, 0.093, 0.93, 9.3]}, "c": {"300 K": [1.5e-05, 0.00015, 0.0014, 0.012], "600 K": [1.5e-05, 0.00015, 0.0015, 0.016], "900 K": [1.9e-05, 0.00019, 0.0019, 0.02]}}, "fermi_level_below_the_valence_band_top_eV": {"300 K": [-0.16, -0.1, -0.04, 0.04], "600 K": [-0.37, -0.25, -0.13, 0.0], "900 K": [-0.59, -0.42, -0.24, -0.04]}, "conductivity_mass_in_electron_masses": {"300 K": [4.5, 4.5, 4.5, 4.4], "600 K": [4.4, 4.4, 4.4, 4.4], "900 K": [4.5, 4.5, 4.5, 4.5]}, "seebeck_mass_in_electron_masses": {"300 K": [7.2, 7.2, 7.2, 6.8], "600 K": [5.9, 5.9, 5.9, 5.6], "900 K": [5.0, 5.0, 4.9, 4.7]}, "highest_power_factor_over_relaxation_time_1e10_W_per_m_K2_s": {"300 K": 17, "600 K": 30, "900 K": 38}, "doping_at_that_power_factor_per_cm3": {"300 K": 1e+21, "600 K": 1e+21, "900 K": 1e+21}, "seebeck_coefficient_at_that_power_factor_microvolt_per_K": {"300 K": 162, "600 K": 218, "900 K": 246}, "gap_of_these_bands_eV": 6.27}, "ground_state": {"method": "r²SCAN+rVV10", "program": "dft", "energy_above_hull_meV_per_atom": 0, "magnetic_order": "none"}, "notes_on_the_results": {"notes": ["The bands are r²SCAN's, corrected by a fit to HSE06's own levels at 44 k-points. Near the edges the fit misses a point that is left out of it by about 1 meV, on average.", "The bands have a gap of 6.27 eV, against a gap of 5.08 eV in r²SCAN with spin–orbit coupling.", "Within 0.3 eV of their top, the valence bands have maxima at A (one valley) and at A (one valley, 0.03 eV lower). Valleys with a barrier of under 15 meV between them count as one.", "The values without an axis are for grains of all orientations side by side. It can conduct under 5% as well along c as it does at best, so the coefficient there is of little use.", "The highest power factor is sought among the dopings of 10¹⁷ to 10²¹ per cm³ that give the coefficient the carriers' own sign, and leave the Fermi level within 0.5 eV of the gap. At 300, 600 and 900 K it is still rising at one of those limits."]}, "run_times": {"this_property": ["r²SCAN single point, 2 runs (18 atoms): 8 s (81 k-points) and 13 s (245 k-points) on 4 vCPUs (AMD EPYC).", "r²SCAN single point with band energies, 2 runs (18 atoms, 81 k-points): 10 s (bands at 6 k-points) and 17 s (bands at 51 k-points) on 4 vCPUs (AMD EPYC).", "r²SCAN+SOC single point with band energies, 4 runs (18 atoms, 81 k-points): from 9 s (bands at 6 k-points) to 14 s (bands at 62 k-points) on 16 vCPUs (Intel Xeon), summing to 46 s.", "Gaussian-process model of a hybrid's correction to the bands, 3 runs: 1 to 2 s each on 4 vCPUs (Intel Xeon), summing to 5 s.", "HSE06+SOC single point with band energies, 2 runs (18 atoms, 24 k-points, light settings): 2.8 min (bands at 16 k-points) and 5.1 min (bands at 20 k-points) on 16 vCPUs (Intel Xeon).", "BoltzTraP2, band interpolation and Boltzmann transport (18 atoms, 14 bands, 76 irreducible k-points): 6 s on 4 vCPUs (Intel Xeon).", "BoltzTraP2, band interpolation and search for valleys (18 atoms, 14 bands, 76 irreducible k-points): 3 s on 4 vCPUs (Intel Xeon).", "Together these used 2.4 vCPU-hours."]}}